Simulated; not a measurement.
{"formula": "Sc5Ga3", "space_group": "P6_3/mcm", "property": "a structure, formation energy and energy above competing phases from up to four learned potentials", "method": {"name": "a look by learned potentials, starting from the crystal as relaxed in r²SCAN", "program": "UPET 0.3.1; MACE 0.3.16; ASE 3.30", "run_in": "the learned potential PET-MAD", "as_run": ["Learned potentials relaxed the crystal again, with its symmetry kept, so the structure and all values here come from their relaxations and not from DFT's. They give no moments and no gap. This is PET-MAD's structure."], "in_general": "Up to four learned potentials, and not DFT, relax the crystal, its elements and its likeliest competing phases: PET-MAD 1.6 and PET-OMATPES, which learned r²SCAN, and PET-OMat and MACE-MPA-0, which learned PBE. The first that suits it gives the values. None has dispersion or tells magnetic orders apart. For nine in ten dense, nonmagnetic crystals, volume was within 1% of r²SCAN's, and energy above competing phases within 25 meV per atom. ASE relaxes each structure, and our own scripts compare their energies. A gas is taken as a solid, with a fixed correction to r²SCAN's gas in the potentials that learned that functional."}, "notes": ["potential | learned from | space group | volume (Å³ per atom) | formation energy (eV per atom) | height above the lowest mixture (meV per atom) | height above the formula's lowest other listed structure (meV per atom)", "Fixed settings of the potentials' relaxations of a crystal and its competing phases, unless a run says otherwise: BFGS moves the atoms and the cell together, in steps of up to 0.15 Å, until the forces are under 0.003 eV/Å or ten energies in a row lie within 0.04 meV per atom. It stops after 300 steps, or fewer in a cell of over 20 atoms, and has then settled only if its energy moved by under 2 meV per atom in the last fifth of those steps."], "structure": {"cell": {"a": 8.079, "c": 5.944}, "sites": [["Sc", "4d", "1/3", "2/3", 0], ["Sc", "6g", 0.2449, 0, 0.25], ["Ga", "6g", 0.6028, 0, 0.25]], "relaxed_in": "r²SCAN", "starting_structure": "a calculated one from the Materials Project"}, "values": {"volume_in_a_learned_potential_at_its_own_relaxed_structure_in_Å³_per_atom": 21.19, "formation_energy_in_a_learned_potential_at_its_own_relaxed_structures_in_eV_per_atom": -0.618, "energy_above_competing_phases_in_a_learned_potential_at_its_own_relaxed_structures_in_meV_per_atom": 10}, "notes_on_the_results": {"notes": ["Learned potentials relaxed the crystal again, with its symmetry kept, so the structure and all values here come from their relaxations and not from DFT's. They give no moments and no gap. This is PET-MAD's structure.", "Relaxed Sc₅Ga₃: space group P6_3/mcm, 16 atoms in the primitive cell, 21.19 Å³ per atom, 4.25 g/cm³", "{\"group\": \"P6_3/mcm\", \"cell\": {\"a\": 8.012, \"c\": 6.099}, \"sites\": [[\"Sc\", \"4d\", \"1/3\", \"2/3\", 0], [\"Sc\", \"6g\", 0.2434, 0, 0.25], [\"Ga\", \"6g\", 0.6025, 0, 0.25]]}", "Neighbours: Sc1 has 6 Ga at 2.89 Å and 8 Sc (2 at 3.05 and 6 at 3.45 Å). Sc2 has 5 Ga (2 at 2.78, 1 at 2.88 and 2 at 3.29 Å) and 10 Sc (2 at 3.38, 4 at 3.45 and 4 at 3.62 Å). Ga has 9 Sc (7 at 2.78 to 2.89 and 2 at 3.29 Å). The shortest Ga–Ga distance is 3.46 Å.", "PET-MAD | r²SCAN | P6_3/mcm | 21.19 | −0.618 | 8 | 10", "PET-OMATPES | r²SCAN | P6_3/mcm | 21.06 | −0.589 | 14 | 6", "PET-OMat | PBE | P6_3/mcm | 21.13 | −0.526 | 13 | 8", "MACE-MPA-0 | PBE | P6_3/mcm | 21.32 | −0.540 | −2 | 0", "Each potential's energies are on its own scale. It relaxed the elements too, and the listed phases that were likeliest to compete: 4 compounds of other formulas and 2 other structures of this formula. In PET-MAD the energy above these competing phases is 10 meV per atom, which is the height above the lowest other listed structure.", "In PET-MAD, PET-OMATPES and PET-OMat, the lowest mixture is 62% Sc₃Ga₂ (from the Materials Project, space group I4/mcm) and 38% Sc₂Ga (from Alexandria, space group Pnma), by atoms. In MACE-MPA-0, it is 62% Sc₃Ga₂ (from the Materials Project, space group I4/mcm) and 38% Sc₂Ga (structure by analogy, space group P6_3/mmc), by atoms. In each potential, the formula's lowest other listed structure is Sc₅Ga₃ (from the Materials Project, space group C2/m).", "Relaxing the crystal took 9 steps in PET-MAD, 10 steps in PET-OMATPES (from PET-MAD's result), 11 steps in PET-OMat and 14 steps in MACE-MPA-0."]}, "run_times": {"this_calculation": ["The learned potentials MACE-MPA-0, PET-MAD, PET-OMat and PET-OMATPES, relaxation in each, 11 runs: from 19 s (4 atoms) to 75 s (12 atoms) on 4 vCPUs, summing to 7.8 min."]}}